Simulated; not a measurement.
{"formula": "BaAu2SiTe4", "space_group": "I222", "property": "infrared spectrum", "method": {"name": "r²SCAN+rVV10, from the harmonic vibrations at Γ and the Born charges, with the response to a field in r²SCAN", "program": "dft", "known_error": "In our tests of r²SCAN on 200 measured infrared and Raman lines of 41 crystals, half of the frequencies were within 1.6% and nine in ten within 7%, soft ones worst, but no intensity was compared with a measurement."}, "notes": ["By symmetry, the optical modes are 4A, seen in Raman spectra alone; and 5B1 + 6B2 + 6B3, seen in both Raman and infrared spectra.", "Only a few kinds of bond are examined in naming a mode's motion, so it may also stretch others.", "The lines are at their harmonic, transverse frequencies. Stability away from Γ wasn't calculated. Intensities are areas, averaged over directions and for a mole of the formula as it's written. A relative one has the largest as 100, and is null where symmetry forbids the line. Brackets give the direction of the field that is absorbed. Only the main shares of the kinetic energy are given.", "The remaining notes are on the crystal's structure and ground state.", "The ground state's two gaps alone don't show whether spin–orbit coupling has inverted the bands.", "Without spin–orbit coupling, a narrow gap in r²SCAN+rVV10 of a compound of Sb, Te, Hg or Tl can be too wide as well as too narrow."], "caution": "Some of these results are doubtful; see the notes after them.", "structure": {"cell": {"a": 7.174, "b": 8.279, "c": 8.738}, "sites": [["Ba", "2a", 0, 0, 0], ["Au", "4j", 0, 0.5, 0.1676], ["Si", "2c", 0, 0, 0.5], ["Te", "8k", 0.201, 0.1814, 0.6653]], "relaxed_in": "r²SCAN+rVV10", "starting_structure": "a calculated one from the Open Quantum Materials Database"}, "values": {"infrared_active_lines": 17, "strongest_line_cm-1": null}, "ground_state": {"method": "r²SCAN+rVV10", "program": "dft", "energy_above_hull_meV_per_atom": 39, "magnetic_order": "none"}, "notes_on_the_results": {"notes": ["In r²SCAN+rVV10 the least direct gap is only 0.24 eV, under our limit of 0.3 eV, below which the response to a field may not be converged. So the spectrum's numbers are only as calculated, and none but the number of lines counts as a value.", "The Born charges, as means over directions and each element's atoms, are 2.82 for Ba, 0.52 for Au, 2.14 for Si and −1.50 for Te. A line's dipole needn't follow from the mean Born charges, since their principal values run from 2.16 to 3.18 for Ba, from 0.01 to 1.08 for Au, from 1.33 to 2.96 for Si and from −1.98 to −1.20 for Te.", "The lowest frequency is too near zero to tell whether the crystal would distort, since for such a vibration a real one under 20 cm⁻¹ can't be told from an imaginary one.", "The polar mode at 11 cm⁻¹ is so soft that a small error in the forces would move it far.", "Spin–orbit coupling may invert the bands, and these values, which leave it out, could then be far off."]}, "run_times": {"this_property": ["r²SCAN+rVV10 finite-difference Γ-point phonons with their ground state, 2 runs (8 atoms): 1.9 min (144 k-points) and 7.3 min (9×9×9 k-mesh) on 16 vCPUs (AMD EPYC).", "r²SCAN DFPT permittivity and Born charges with their ground state (8 atoms, 144 k-points, further k-points of its own for the field's response): 73 s on 16 vCPUs (AMD EPYC).", "Together these used 2.8 vCPU-hours."]}}